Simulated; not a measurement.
{"pair": "He–W", "atomic_numbers": [2, 74], "series": ["Short-range repulsion between He and another atom", "Short-range repulsion between W and another atom"], "about": "The energy of two neutral atoms as they're pushed together, over that of the separate atoms in the same method. It sets how an ion scatters and slows in plasma etching, sputtering and implantation. Each value is that of the lowest electronic state found with the nuclei at rest. A real collision can be too fast to stay in that state, and can eject electrons, and in a solid the neighbours change the last few eV.", "method": "All-electron calculations in PySCF, spin-unrestricted, with scalar relativity (spin-free X2C), Gaussian nuclei, density fitting and no spin–orbit coupling. The basis is Dyall's uncontracted all-electron triple-zeta one, to which we added even-tempered diffuse functions, and d and f functions in its gaps. It has no counterpoise correction. Of the functionals, r²SCAN is the main one, and only ωB97M-V has a term for dispersion.", "search": "At each distance r²SCAN searched the spins and the numbers of filled σ, π, δ and φ orbitals, in the like double-zeta basis, with real orbitals and the symmetry C2v. It moved one electron at a time, tried the neighbouring distances' configurations and orbitals, and tried opposite spins on the two atoms. The other methods ranked up to twelve of its configurations within 2 eV of its lowest, in that basis. Its own lowest few and each of theirs were then run in the triple-zeta basis, where each method gives its lowest. They all start from r²SCAN's orbitals, so they can miss a state that it puts higher or lacks, as where Hartree–Fock would part the two spins further, or slide into another of the same symmetry. No solution's stability was tested, so one may be a saddle point, and too high. For each free atom, up to eight within 2 eV were run in every method. A d-block atom was also run from every high-spin filling of its s and d orbitals, and of their hybrids. Under about 100 eV, Hartree–Fock then made a like search of its own for the pair, and gives the lower of its two results. MP2 and CCSD(T) weren't run on that search's states.", "correlated_methods": "CCSD(T) is unrestricted MP2 in the triple-zeta basis, plus the difference between CCSD(T) and MP2 in the double-zeta one, without its highest empty orbitals. For the pair it's the lowest over the configurations that are lowest in r²SCAN, ωB97M-V or MP2. A run with an amplitude over 0.6 has broken down, and isn't counted, for the pair or for an atom. CCSD(T) also needs the same Hartree–Fock determinant in both bases. So under 100 eV it isn't given where a jump in the difference between their MP2 correlation energies suggests otherwise, as at about 0.2% of points. MP2 and CCSD(T) correlate the outer 30 of the 76 electrons, and are given only at distances where a gap still lies between those and the rest. In MP2 tests of four heavy pairs that freeze shallow shells, that raised the repulsion by up to 4% at 20 to 110 eV, and by up to 16% at a few eV.", "formulas": "ZBL, Kr–C and Molière aren't calculations of this pair. They're the general screened Coulomb formulas that simulators of sputtering and implantation use, with the last two on Firsov's screening length, as in SDTrimSP's manual (Mutzke et al., report IPP 2019-02).", "numerical_checks": "A sample of 89 pairs was searched again, about twice as widely. Atoms with open d shells are the hardest to search, and there is one such atom in 39 of those pairs, and two in 14. Of the sample's 1845 distances, the second search was over 0.05 eV lower at 5 (at worst by 0.08 eV, for Mg–La at 2.2 Å, or 4% of its energy of 2.11 eV), and the first at 4 (at worst by 0.12 eV, for Br–Zr at 2 Å, or 7.1% of its energy of -1.67 eV). At 24 test geometries of 12 pairs, a much finer grid, exact integrals on the same density, and dropping fewer nearly dependent functions each moved r²SCAN's repulsion by at most 0.004 eV, and at most 0.7%.", "lab_check": "This sort of pair hasn't been checked against measurements, which we have only for pairs of noble gases. Pairs of noble gases missed our check against 26 curves of 14 pairs, which were fitted to the scattering of fast beams between 1954 and 1974, and mostly come from one review (Leonas, Sov. Phys. Usp. 15, 266 (1973)). At the middles of those curves, from 0.4 to 78 eV, r²SCAN's closest approach is off by a mean 5.4% (the mark was 5%, the signed mean is +3.7% and the worst 13%), CCSD(T)'s by 5.4% and the ZBL formula's by 9.7%. In its changes between pairs, of a mean 0.61 Å, r²SCAN is off by 21% (the mark was a third), with the right sign in 219 of the 222 over 0.1 Å.", "doubts": ["All the methods lack spin–orbit coupling, which is strong in W. In rough tests of six pairs with W, Pt, Pb or Bi (smeared r²SCAN without spin, in the double-zeta basis), it raised the repulsion by 8 to 48% at 2 to 5 eV, and moved it by up to 5% near 35 eV, and by at most 0.6% over 200 eV. So the last few eV are probably too low, and the free atom's spin needn't be the real one's."], "free_atoms_in_r²SCAN": {"He": {"spin": 0, "highest_filled_level_eV": -16.54}, "W": {"spin": 6, "highest_filled_level_eV": -4.3}}, "energies_eV": [{"distance_Å": 0.1, "r²SCAN": 9151.0, "LDA": 9149.1, "PBE0": 9149.6, "ωB97M-V": 9149.7, "Hartree–Fock": 9149.4, "MP2": 9148.0, "CCSD(T)": 9147.6, "ZBL": 10063.9, "Kr–C": 9524.3, "Molière": 9110.1}, {"distance_Å": 0.125, "r²SCAN": 6259.5, "LDA": 6257.3, "PBE0": 6258.1, "ωB97M-V": 6258.2, "Hartree–Fock": 6257.9, "MP2": 6256.5, "CCSD(T)": 6256.2, "ZBL": 6948.8, "Kr–C": 6504.7, "Molière": 6232.9}, {"distance_Å": 0.15, "r²SCAN": 4477.6, "LDA": 4475.6, "PBE0": 4476.4, "ωB97M-V": 4476.4, "Hartree–Fock": 4475.9, "MP2": 4474.5, "CCSD(T)": 4474.2, "ZBL": 5037.7, "Kr–C": 4678.9, "Molière": 4493.4}, {"distance_Å": 0.2, "r²SCAN": 2483.6, "LDA": 2482.6, "PBE0": 2482.8, "ωB97M-V": 2482.6, "Hartree–Fock": 2481.7, "MP2": 2480.2, "CCSD(T)": 2479.9, "ZBL": 2909.6, "Kr–C": 2679.4, "Molière": 2599.1}, {"distance_Å": 0.25, "r²SCAN": 1505.1, "LDA": 1504.3, "PBE0": 1504.6, "ωB97M-V": 1504.4, "Hartree–Fock": 1503.7, "MP2": 1501.9, "CCSD(T)": 1501.7, "ZBL": 1824.3, "Kr–C": 1674.4, "Molière": 1657.3}, {"distance_Å": 0.3, "r²SCAN": 981.6, "LDA": 980.4, "PBE0": 981.2, "ωB97M-V": 981.1, "Hartree–Fock": 981.0, "MP2": 978.7, "CCSD(T)": 978.7, "ZBL": 1208.5, "Kr–C": 1107.2, "Molière": 1128.3}, {"distance_Å": 0.35, "r²SCAN": 673.4, "LDA": 672.0, "PBE0": 673.1, "ωB97M-V": 673.0, "Hartree–Fock": 673.8, "MP2": 671.0, "CCSD(T)": 671.1, "ZBL": 833.8, "Kr–C": 761.9, "Molière": 804.2}, {"distance_Å": 0.4, "r²SCAN": 476.5, "LDA": 474.9, "PBE0": 476.3, "ωB97M-V": 476.2, "Hartree–Fock": 477.6, "MP2": 474.3, "CCSD(T)": 474.6, "ZBL": 593.7, "Kr–C": 540.4, "Molière": 592.3}, {"distance_Å": 0.45, "r²SCAN": 344.1, "LDA": 342.5, "PBE0": 343.9, "ωB97M-V": 343.7, "Hartree–Fock": 345.6, "MP2": 342.0, "CCSD(T)": 342.5, "ZBL": 433.8, "Kr–C": 392.6, "Molière": 446.8}, {"distance_Å": 0.5, "r²SCAN": 252.7, "LDA": 250.8, "PBE0": 252.6, "ωB97M-V": 252.3, "Hartree–Fock": 254.3, "MP2": 250.8, "CCSD(T)": 251.2, "ZBL": 323.7, "Kr–C": 291.0, "Molière": 343.1}, {"distance_Å": 0.6, "r²SCAN": 142.7, "LDA": 140.5, "PBE0": 142.5, "ωB97M-V": 142.0, "Hartree–Fock": 144.6, "MP2": 140.8, "CCSD(T)": 141.1, "ZBL": 189.5, "Kr–C": 167.8, "Molière": 210.1}, {"distance_Å": 0.7, "r²SCAN": 85.11, "LDA": 82.71, "PBE0": 84.69, "ωB97M-V": 84.25, "Hartree–Fock": 87.13, "MP2": 83.36, "CCSD(T)": 83.66, "ZBL": 116.9, "Kr–C": 101.7, "Molière": 133.2}, {"distance_Å": 0.8, "r²SCAN": 52.78, "LDA": 50.44, "PBE0": 52.39, "ωB97M-V": 51.98, "Hartree–Fock": 54.79, "MP2": 51.38, "CCSD(T)": 51.61, "ZBL": 74.86, "Kr–C": 64.11, "Molière": 86.37}, {"distance_Å": 0.9, "r²SCAN": 33.46, "LDA": 31.33, "PBE0": 33.23, "ωB97M-V": 32.81, "Hartree–Fock": 35.27, "MP2": 32.47, "CCSD(T)": 32.59, "ZBL": 49.39, "Kr–C": 41.63, "Molière": 56.97}, {"distance_Å": 1.0, "r²SCAN": 21.32, "LDA": 19.61, "PBE0": 21.15, "ωB97M-V": 20.86, "Hartree–Fock": 22.93, "MP2": 20.73, "CCSD(T)": 20.81, "ZBL": 33.37, "Kr–C": 27.66, "Molière": 38.07}, {"distance_Å": 1.1, "r²SCAN": 13.59, "LDA": 12.25, "PBE0": 13.42, "ωB97M-V": 13.1, "Hartree–Fock": 14.98, "MP2": 13.17, "CCSD(T)": 13.1, "ZBL": 22.99, "Kr–C": 18.71, "Molière": 25.7}, {"distance_Å": 1.2, "r²SCAN": 8.718, "LDA": 7.471, "PBE0": 8.538, "ωB97M-V": 8.19, "Hartree–Fock": 9.883, "MP2": 8.435, "CCSD(T)": 8.217, "ZBL": 16.11, "Kr–C": 12.83, "Molière": 17.49}, {"distance_Å": 1.3, "r²SCAN": 5.695, "LDA": 4.541, "PBE0": 5.511, "ωB97M-V": 5.126, "Hartree–Fock": 6.643, "MP2": 5.502, "CCSD(T)": 5.177, "ZBL": 11.46, "Kr–C": 8.9, "Molière": 11.99}, {"distance_Å": 1.4, "r²SCAN": 3.859, "LDA": 2.794, "PBE0": 3.675, "ωB97M-V": 3.252, "Hartree–Fock": 4.456, "MP2": 3.705, "CCSD(T)": 3.317, "ZBL": 8.266, "Kr–C": 6.228, "Molière": 8.269}, {"distance_Å": 1.5, "r²SCAN": 2.773, "LDA": 1.793, "PBE0": 2.591, "ωB97M-V": 2.131, "Hartree–Fock": 3.058, "MP2": 2.627, "CCSD(T)": 2.207, "ZBL": 6.036, "Kr–C": 4.39, "Molière": 5.731}, {"distance_Å": 1.6, "r²SCAN": 1.973, "LDA": 1.25, "PBE0": 1.958, "ωB97M-V": 1.476, "Hartree–Fock": 2.164, "MP2": 1.948, "CCSD(T)": 1.563, "ZBL": 4.458, "Kr–C": 3.113, "Molière": 3.99}, {"distance_Å": 1.8, "r²SCAN": 1.028, "LDA": 0.713, "PBE0": 1.034, "ωB97M-V": 0.881, "Hartree–Fock": 1.201, "MP2": 1.047, "CCSD(T)": 0.991, "ZBL": 2.511, "Kr–C": 1.587, "Molière": 1.956}, {"distance_Å": 2.0, "r²SCAN": 0.588, "LDA": 0.359, "PBE0": 0.604, "ωB97M-V": 0.603, "Hartree–Fock": 0.747, "MP2": 0.63, "CCSD(T)": 0.613, "ZBL": 1.467, "Kr–C": 0.821, "Molière": 0.971}, {"distance_Å": 2.2, "r²SCAN": 0.355, "LDA": 0.187, "PBE0": 0.372, "ωB97M-V": 0.388, "Hartree–Fock": 0.492, "MP2": 0.398, "CCSD(T)": 0.387, "ZBL": 0.885, "Kr–C": 0.43, "Molière": 0.487}, {"distance_Å": 2.4, "r²SCAN": 0.218, "LDA": 0.093, "PBE0": 0.233, "ωB97M-V": 0.261, "Hartree–Fock": 0.327, "MP2": 0.25, "CCSD(T)": 0.244, "ZBL": 0.548, "Kr–C": 0.227, "Molière": 0.246}, {"distance_Å": 2.6, "r²SCAN": 0.132, "LDA": 0.039, "PBE0": 0.144, "ωB97M-V": 0.177, "Hartree–Fock": 0.215, "MP2": 0.153, "CCSD(T)": 0.15, "ZBL": 0.347, "Kr–C": 0.121, "Molière": 0.125}, {"distance_Å": 2.8, "r²SCAN": 0.079, "LDA": 0.009, "PBE0": 0.088, "ωB97M-V": 0.119, "Hartree–Fock": 0.139, "MP2": 0.089, "CCSD(T)": 0.088, "ZBL": 0.223, "Kr–C": 0.065, "Molière": 0.064}, {"distance_Å": 3.0, "r²SCAN": 0.045, "LDA": -0.007, "PBE0": 0.052, "ωB97M-V": 0.078, "Hartree–Fock": 0.088, "MP2": 0.049, "CCSD(T)": 0.048, "ZBL": 0.146, "Kr–C": 0.035, "Molière": 0.033}], "closest_approach": {"about": "The turning point of a head-on collision with that energy in the centre-of-mass frame, by interpolating each method's energies.", "values": [{"energy_eV": 1, "distance_Å": {"r²SCAN": 1.809, "LDA": 1.677, "PBE0": 1.812, "ωB97M-V": 1.744, "Hartree–Fock": 1.873, "MP2": 1.817, "CCSD(T)": 1.796, "ZBL": 2.151, "Kr–C": 1.94, "Molière": 1.992}, "formulas'_errors_in_%_of_r²SCAN's_distance": {"ZBL": 18.9, "Kr–C": 7.2, "Molière": 10.1}, "of_the_methods_but_Hartree–Fock": {"spread_in_%_of_r²SCAN's_distance": 7.7, "against_ZBL": "all stop the atoms closer together"}}, {"energy_eV": 3, "distance_Å": {"r²SCAN": 1.476, "LDA": 1.385, "PBE0": 1.456, "ωB97M-V": 1.418, "Hartree–Fock": 1.505, "MP2": 1.46, "CCSD(T)": 1.424, "ZBL": 1.736, "Kr–C": 1.611, "Molière": 1.68}, "formulas'_errors_in_%_of_r²SCAN's_distance": {"ZBL": 17.6, "Kr–C": 9.1, "Molière": 13.8}, "of_the_methods_but_Hartree–Fock": {"spread_in_%_of_r²SCAN's_distance": 6.2, "against_ZBL": "all stop the atoms closer together"}}, {"energy_eV": 10, "distance_Å": {"r²SCAN": 1.169, "LDA": 1.141, "PBE0": 1.165, "ωB97M-V": 1.158, "Hartree–Fock": 1.197, "MP2": 1.161, "CCSD(T)": 1.158, "ZBL": 1.341, "Kr–C": 1.268, "Molière": 1.349}, "formulas'_errors_in_%_of_r²SCAN's_distance": {"ZBL": 14.8, "Kr–C": 8.5, "Molière": 15.4}, "of_the_methods_but_Hartree–Fock": {"spread_in_%_of_r²SCAN's_distance": 2.3, "against_ZBL": "all stop the atoms closer together"}}, {"energy_eV": 30, "distance_Å": {"r²SCAN": 0.924, "LDA": 0.909, "PBE0": 0.923, "ωB97M-V": 0.92, "Hartree–Fock": 0.937, "MP2": 0.918, "CCSD(T)": 0.918, "ZBL": 1.028, "Kr–C": 0.98, "Molière": 1.06}, "formulas'_errors_in_%_of_r²SCAN's_distance": {"ZBL": 11.2, "Kr–C": 6.0, "Molière": 14.7}, "of_the_methods_but_Hartree–Fock": {"spread_in_%_of_r²SCAN's_distance": 1.6, "against_ZBL": "all stop the atoms closer together"}}, {"energy_eV": 100, "distance_Å": {"r²SCAN": 0.668, "LDA": 0.663, "PBE0": 0.667, "ωB97M-V": 0.666, "Hartree–Fock": 0.672, "MP2": 0.664, "CCSD(T)": 0.665, "ZBL": 0.734, "Kr–C": 0.704, "Molière": 0.766}, "formulas'_errors_in_%_of_r²SCAN's_distance": {"ZBL": 9.9, "Kr–C": 5.3, "Molière": 14.6}, "of_the_methods_but_Hartree–Fock": {"spread_in_%_of_r²SCAN's_distance": 0.7, "against_ZBL": "all stop the atoms closer together"}}, {"energy_eV": 300, "distance_Å": {"r²SCAN": 0.4719, "LDA": 0.471, "PBE0": 0.4719, "ωB97M-V": 0.4717, "Hartree–Fock": 0.4728, "MP2": 0.4709, "CCSD(T)": 0.4711, "ZBL": 0.514, "Kr–C": 0.4948, "Molière": 0.526}, "formulas'_errors_in_%_of_r²SCAN's_distance": {"ZBL": 8.8, "Kr–C": 4.8, "Molière": 11.6}, "of_the_methods_but_Hartree–Fock": {"spread_in_%_of_r²SCAN's_distance": 0.2, "against_ZBL": "all stop the atoms closer together"}}, {"energy_eV": 1000, "distance_Å": {"r²SCAN": 0.2977, "LDA": 0.2975, "PBE0": 0.2976, "ωB97M-V": 0.2976, "Hartree–Fock": 0.2976, "MP2": 0.2973, "CCSD(T)": 0.2973, "ZBL": 0.3249, "Kr–C": 0.3132, "Molière": 0.3172}, "formulas'_errors_in_%_of_r²SCAN's_distance": {"ZBL": 9.1, "Kr–C": 5.2, "Molière": 6.5}, "of_the_methods_but_Hartree–Fock": {"spread_in_%_of_r²SCAN's_distance": 0.1, "against_ZBL": "all stop the atoms closer together"}}, {"energy_eV": 3000, "distance_Å": {"r²SCAN": 0.183, "LDA": 0.1829, "PBE0": 0.1829, "ωB97M-V": 0.1829, "Hartree–Fock": 0.1829, "MP2": 0.1829, "CCSD(T)": 0.1828, "ZBL": 0.197, "Kr–C": 0.1891, "Molière": 0.1858}, "formulas'_errors_in_%_of_r²SCAN's_distance": {"ZBL": 7.7, "Kr–C": 3.3, "Molière": 1.6}, "of_the_methods_but_Hartree–Fock": {"spread_in_%_of_r²SCAN's_distance": 0.1, "against_ZBL": "all stop the atoms closer together"}}]}, "momentum_transfer_cross_section": {"about": "The classical scattering integral of 1 − cos θ over the impact area, at that energy in the centre-of-mass frame, by our own quadrature. A calculated curve counts only where it's positive, so the pair's attraction is left out. The nuclear stopping is the energy that the moving atom loses to one at rest, integrated over the impact area, and so is that area times half its loss in a head-on collision. It's for the elements' mean masses, and leaves out electronic stopping.", "values": [{"energy_eV": 100, "area_Å²": {"r²SCAN": 1.74, "LDA": 1.71, "PBE0": 1.73, "ωB97M-V": 1.73, "Hartree–Fock": 1.77, "MP2": 1.71, "CCSD(T)": 1.72, "ZBL": 2.11, "Kr–C": 1.93, "Molière": 2.29}, "formulas'_errors_in_%_of_r²SCAN's_area": {"ZBL": 21.4, "Kr–C": 11.2, "Molière": 32.0}, "nuclear_stopping": {"He on W": {"energy_in_the_laboratory_eV": 102, "eV_Å²": {"r²SCAN": 7.41, "ZBL": 9.0}}, "W on He": {"energy_in_the_laboratory_eV": 4693, "eV_Å²": {"r²SCAN": 340.0, "ZBL": 413.0}}}}, {"energy_eV": 300, "area_Å²": {"r²SCAN": 0.905, "LDA": 0.899, "PBE0": 0.904, "ωB97M-V": 0.904, "Hartree–Fock": 0.911, "MP2": 0.898, "CCSD(T)": 0.9, "ZBL": 1.08, "Kr–C": 0.998, "Molière": 1.16}, "formulas'_errors_in_%_of_r²SCAN's_area": {"ZBL": 19.3, "Kr–C": 10.3, "Molière": 28.5}, "nuclear_stopping": {"He on W": {"energy_in_the_laboratory_eV": 307, "eV_Å²": {"r²SCAN": 11.6, "ZBL": 13.8}}, "W on He": {"energy_in_the_laboratory_eV": 14079, "eV_Å²": {"r²SCAN": 531.0, "ZBL": 634.0}}}}, {"energy_eV": 1000, "area_Å²": {"r²SCAN": 0.389, "LDA": 0.388, "PBE0": 0.389, "ωB97M-V": 0.389, "Hartree–Fock": 0.389, "MP2": 0.387, "CCSD(T)": 0.388, "ZBL": 0.46, "Kr–C": 0.428, "Molière": 0.461}, "formulas'_errors_in_%_of_r²SCAN's_area": {"ZBL": 18.4, "Kr–C": 10.1, "Molière": 18.6}, "nuclear_stopping": {"He on W": {"energy_in_the_laboratory_eV": 1022, "eV_Å²": {"r²SCAN": 16.6, "ZBL": 19.6}}, "W on He": {"energy_in_the_laboratory_eV": 46930, "eV_Å²": {"r²SCAN": 761.0, "ZBL": 900.0}}}}, {"energy_eV": 3000, "area_Å²": {"r²SCAN": 0.156, "LDA": 0.156, "PBE0": 0.156, "ωB97M-V": 0.156, "Hartree–Fock": 0.156, "MP2": 0.156, "CCSD(T)": 0.156, "ZBL": 0.184, "Kr–C": 0.171, "Molière": 0.17}, "formulas'_errors_in_%_of_r²SCAN's_area": {"ZBL": 17.9, "Kr–C": 9.1, "Molière": 8.9}, "nuclear_stopping": {"He on W": {"energy_in_the_laboratory_eV": 3065, "eV_Å²": {"r²SCAN": 20.0, "ZBL": 23.6}}, "W on He": {"energy_in_the_laboratory_eV": 140790, "eV_Å²": {"r²SCAN": 918.0, "ZBL": 1080.0}}}}]}, "electronic_states": {"about": "In r²SCAN. The screening is the energy as a share of the bare nuclei's repulsion. The spin is the excess of electrons with one spin over those with the other, or 2S. Where S² is well over S(S + 1), the determinant mixes several spin states, and its spin needn't be the true ground state's. Other methods' spins are given where their lowest configuration's differs. A dipole is positive if the second atom's end is. The next configuration's energy is over the lowest's, and is given only where one that was run lies within 1 eV. It has to differ in its numbers of σ, π, δ or φ electrons, or of doubly filled orbitals.", "values": [{"distance_Å": 0.1, "screening": 0.429, "electrons": "28 σ, 30 π, 14 δ, 4 φ", "spin": 4, "S²": 6.02, "highest_filled_level_eV": -5.08, "dipole_D": 0.23, "next_configuration_eV": 0.17, "starts_tried": 24}, {"distance_Å": 0.125, "screening": 0.367, "electrons": "28 σ, 30 π, 14 δ, 4 φ", "spin": 4, "S²": 6.02, "highest_filled_level_eV": -5.15, "dipole_D": 0.27, "next_configuration_eV": 0.19, "starts_tried": 25}, {"distance_Å": 0.15, "screening": 0.315, "electrons": "28 σ, 30 π, 14 δ, 4 φ", "spin": 4, "S²": 6.02, "highest_filled_level_eV": -5.13, "dipole_D": 0.29, "next_configuration_eV": 0.26, "starts_tried": 24}, {"distance_Å": 0.2, "screening": 0.233, "electrons": "28 σ, 30 π, 14 δ, 4 φ", "spin": 4, "S²": 6.02, "highest_filled_level_eV": -5.12, "dipole_D": 0.36, "next_configuration_eV": 0.31, "starts_tried": 21}, {"distance_Å": 0.25, "screening": 0.177, "electrons": "28 σ, 30 π, 14 δ, 4 φ", "spin": 4, "S²": 6.03, "highest_filled_level_eV": -5.16, "dipole_D": 0.47, "next_configuration_eV": 0.33, "starts_tried": 21}, {"distance_Å": 0.3, "screening": 0.138, "electrons": "28 σ, 30 π, 14 δ, 4 φ", "spin": 4, "S²": 6.03, "highest_filled_level_eV": -5.21, "dipole_D": 0.6, "next_configuration_eV": 0.38, "starts_tried": 21}, {"distance_Å": 0.35, "screening": 0.111, "electrons": "28 σ, 30 π, 14 δ, 4 φ", "spin": 4, "S²": 6.03, "highest_filled_level_eV": -5.25, "dipole_D": 0.75, "next_configuration_eV": 0.45, "starts_tried": 21}, {"distance_Å": 0.4, "screening": 0.0894, "electrons": "28 σ, 30 π, 14 δ, 4 φ", "spin": 4, "S²": 6.03, "highest_filled_level_eV": -5.26, "dipole_D": 0.9, "next_configuration_eV": 0.49, "starts_tried": 21}, {"distance_Å": 0.45, "screening": 0.0727, "electrons": "28 σ, 30 π, 14 δ, 4 φ", "spin": 4, "S²": 6.03, "highest_filled_level_eV": -5.28, "dipole_D": 1.05, "next_configuration_eV": 0.35, "starts_tried": 23}, {"distance_Å": 0.5, "screening": 0.0593, "electrons": "28 σ, 30 π, 14 δ, 4 φ", "spin": 4, "S²": 6.03, "highest_filled_level_eV": -5.28, "dipole_D": 1.2, "spin_in_other_methods": {"LDA": 0}, "next_configuration_eV": 0.19, "starts_tried": 22}, {"distance_Å": 0.6, "screening": 0.0402, "electrons": "28 σ, 31 π, 13 δ, 4 φ", "spin": 2, "S²": 2.22, "highest_filled_level_eV": -5.28, "dipole_D": 1.04, "spin_in_other_methods": {"LDA": 0, "PBE0": 0, "ωB97M-V": 0, "Hartree–Fock": 4, "MP2": 0, "CCSD(T)": 0}, "next_configuration_eV": 0.08, "starts_tried": 22}, {"distance_Å": 0.7, "screening": 0.028, "electrons": "28 σ, 31 π, 13 δ, 4 φ", "spin": 2, "S²": 2.2, "highest_filled_level_eV": -5.07, "dipole_D": 1.21, "spin_in_other_methods": {"LDA": 0, "PBE0": 0, "ωB97M-V": 0, "Hartree–Fock": 4, "MP2": 0, "CCSD(T)": 0}, "next_configuration_eV": 0.01, "starts_tried": 18}, {"distance_Å": 0.8, "screening": 0.0198, "electrons": "28 σ, 31 π, 13 δ, 4 φ", "spin": 2, "S²": 2.23, "highest_filled_level_eV": -4.89, "dipole_D": 1.19, "spin_in_other_methods": {"LDA": 0, "PBE0": 0, "ωB97M-V": 0, "Hartree–Fock": 4, "MP2": 0, "CCSD(T)": 0}, "next_configuration_eV": 0.07, "starts_tried": 19}, {"distance_Å": 0.9, "screening": 0.0141, "electrons": "28 σ, 31 π, 13 δ, 4 φ", "spin": 2, "S²": 2.31, "highest_filled_level_eV": -4.67, "dipole_D": 1.02, "spin_in_other_methods": {"LDA": 0, "PBE0": 0, "ωB97M-V": 0, "Hartree–Fock": 4, "MP2": 0, "CCSD(T)": 0}, "next_configuration_eV": 0.03, "starts_tried": 22}, {"distance_Å": 1.0, "screening": 0.01, "electrons": "28 σ, 30 π, 14 δ, 4 φ", "spin": 4, "S²": 6.03, "highest_filled_level_eV": -4.46, "dipole_D": 0.87, "spin_in_other_methods": {"LDA": 0}, "next_configuration_eV": 0.14, "starts_tried": 21}, {"distance_Å": 1.1, "screening": 0.00702, "electrons": "28 σ, 30 π, 14 δ, 4 φ", "spin": 4, "S²": 6.04, "highest_filled_level_eV": -4.33, "dipole_D": 0.41, "next_configuration_eV": 0.47, "starts_tried": 16}, {"distance_Å": 1.2, "screening": 0.00491, "electrons": "28 σ, 30 π, 14 δ, 4 φ", "spin": 4, "S²": 6.05, "highest_filled_level_eV": -4.23, "dipole_D": -0.04, "next_configuration_eV": 0.57, "starts_tried": 16}, {"distance_Å": 1.3, "screening": 0.00347, "electrons": "28 σ, 30 π, 14 δ, 4 φ", "spin": 4, "S²": 6.06, "highest_filled_level_eV": -4.17, "dipole_D": -0.49, "next_configuration_eV": 0.62, "starts_tried": 16}, {"distance_Å": 1.4, "screening": 0.00254, "electrons": "28 σ, 30 π, 14 δ, 4 φ", "spin": 4, "S²": 6.08, "highest_filled_level_eV": -4.13, "dipole_D": -0.92, "spin_in_other_methods": {"Hartree–Fock": 6}, "next_configuration_eV": 0.34, "starts_tried": 18}, {"distance_Å": 1.5, "screening": 0.00195, "electrons": "28 σ, 30 π, 14 δ, 4 φ", "spin": 4, "S²": 6.11, "highest_filled_level_eV": -4.12, "dipole_D": -1.33, "spin_in_other_methods": {"Hartree–Fock": 6}, "next_configuration_eV": 0.07, "starts_tried": 19}, {"distance_Å": 1.6, "screening": 0.00148, "electrons": "28 σ, 30 π, 14 δ, 4 φ", "spin": 6, "S²": 12.0, "highest_filled_level_eV": -3.32, "dipole_D": -2.58, "spin_in_other_methods": {"LDA": 4, "ωB97M-V": 4, "CCSD(T)": 4}, "next_configuration_eV": 0.17, "starts_tried": 19}, {"distance_Å": 1.8, "screening": 0.000868, "electrons": "28 σ, 30 π, 14 δ, 4 φ", "spin": 6, "S²": 12.0, "highest_filled_level_eV": -3.56, "dipole_D": -2.11, "spin_in_other_methods": {"ωB97M-V": 4, "CCSD(T)": 4}, "next_configuration_eV": 0.55, "starts_tried": 17}, {"distance_Å": 2.0, "screening": 0.000552, "electrons": "28 σ, 30 π, 14 δ, 4 φ", "spin": 6, "S²": 12.0, "highest_filled_level_eV": -3.78, "dipole_D": -1.63, "next_configuration_eV": 0.75, "starts_tried": 17}, {"distance_Å": 2.2, "screening": 0.000367, "electrons": "28 σ, 30 π, 14 δ, 4 φ", "spin": 6, "S²": 12.0, "highest_filled_level_eV": -3.94, "dipole_D": -1.21, "next_configuration_eV": 0.81, "starts_tried": 16}, {"distance_Å": 2.4, "screening": 0.000245, "electrons": "28 σ, 30 π, 14 δ, 4 φ", "spin": 6, "S²": 12.0, "highest_filled_level_eV": -4.06, "dipole_D": -0.87, "next_configuration_eV": 0.79, "starts_tried": 17}, {"distance_Å": 2.6, "screening": 0.000162, "electrons": "28 σ, 30 π, 14 δ, 4 φ", "spin": 6, "S²": 12.0, "highest_filled_level_eV": -4.14, "dipole_D": -0.62, "next_configuration_eV": 0.76, "starts_tried": 17}, {"distance_Å": 2.8, "screening": 0.000103, "electrons": "28 σ, 30 π, 14 δ, 4 φ", "spin": 6, "S²": 12.0, "highest_filled_level_eV": -4.2, "dipole_D": -0.43, "next_configuration_eV": 0.72, "starts_tried": 17}, {"distance_Å": 3.0, "screening": 6.36e-05, "electrons": "28 σ, 30 π, 14 δ, 4 φ", "spin": 6, "S²": 12.0, "highest_filled_level_eV": -4.24, "dipole_D": -0.29, "next_configuration_eV": 0.69, "starts_tried": 17}]}, "convergence_with_the_basis": [{"distance_Å": 0.2, "r²SCAN_eV": {"double_zeta": 2488.5, "triple_zeta": 2483.6, "quadruple_zeta": 2482.5}, "triple_over_quadruple_in_%": 0.0}, {"distance_Å": 0.45, "r²SCAN_eV": {"double_zeta": 346.8, "triple_zeta": 344.1, "quadruple_zeta": 343.4}, "triple_over_quadruple_in_%": 0.2}, {"distance_Å": 0.9, "r²SCAN_eV": {"double_zeta": 33.93, "triple_zeta": 33.46, "quadruple_zeta": 33.36}, "triple_over_quadruple_in_%": 0.3}, {"distance_Å": 1.5, "r²SCAN_eV": {"double_zeta": 2.789, "triple_zeta": 2.773, "quadruple_zeta": 2.764}, "triple_over_quadruple_in_%": 0.3}], "against_VASP": {"about": "How close VASP's PAW files can come. These are other runs than those above: r²SCAN without spin and with Fermi smearing of 0.3 eV, for the pair and its atoms, so that both codes treat spin and occupations alike. The values are free energies. VASP had its PBE-made files, a cubic box of 11 Å and the stated cutoff. Its error is against PySCF with all electrons, and includes those of its frozen cores, its overlapping spheres, its cutoff and its box, and that of PySCF's basis. The box's reached 3.5% in tests with Cs, at 3 eV. VASP's error is given as a percentage only where the all-electron repulsion is over 3 eV. A null is a run that didn't converge or finish, as VASP's may not where its spheres overlap far.", "values": [{"distance_Å": 0.6, "all_electrons_eV": 140.1, "VASP_eV": {"He and W at 400 eV": 91.61, "He and W_sv at 400 eV": 165.8, "He_GW and W_sv_GW at 900 eV": 142.9}, "error_in_%": {"He and W at 400 eV": -34.6, "He and W_sv at 400 eV": 18.4, "He_GW and W_sv_GW at 900 eV": 2.1}}, {"distance_Å": 0.7, "all_electrons_eV": 82.34, "VASP_eV": {"He and W at 400 eV": 60.16, "He and W_sv at 400 eV": 100.0, "He_GW and W_sv_GW at 900 eV": 87.28}, "error_in_%": {"He and W at 400 eV": -26.9, "He and W_sv at 400 eV": 21.5, "He_GW and W_sv_GW at 900 eV": 6.0}}, {"distance_Å": 0.8, "all_electrons_eV": 50.05, "VASP_eV": {"He and W at 400 eV": 40.31, "He and W_sv at 400 eV": 58.87, "He_GW and W_sv_GW at 900 eV": 53.25}, "error_in_%": {"He and W at 400 eV": -19.5, "He and W_sv at 400 eV": 17.6, "He_GW and W_sv_GW at 900 eV": 6.4}}, {"distance_Å": 0.9, "all_electrons_eV": 30.86, "VASP_eV": {"He and W at 400 eV": 27.09, "He and W_sv at 400 eV": 33.95, "He_GW and W_sv_GW at 900 eV": 32.29}, "error_in_%": {"He and W at 400 eV": -12.2, "He and W_sv at 400 eV": 10.0, "He_GW and W_sv_GW at 900 eV": 4.7}}, {"distance_Å": 1.0, "all_electrons_eV": 19.0, "VASP_eV": {"He and W at 400 eV": 17.72, "He and W_sv at 400 eV": 19.54, "He_GW and W_sv_GW at 900 eV": 19.49}, "error_in_%": {"He and W at 400 eV": -6.7, "He and W_sv at 400 eV": 2.9, "He_GW and W_sv_GW at 900 eV": 2.6}}, {"distance_Å": 1.1, "all_electrons_eV": 11.57, "VASP_eV": {"He and W at 400 eV": 11.11, "He and W_sv at 400 eV": 11.48, "He_GW and W_sv_GW at 900 eV": 11.73}, "error_in_%": {"He and W at 400 eV": -4.0, "He and W_sv at 400 eV": -0.8, "He_GW and W_sv_GW at 900 eV": 1.3}}, {"distance_Å": 1.2, "all_electrons_eV": 6.953, "VASP_eV": {"He and W at 400 eV": 6.745, "He and W_sv at 400 eV": 6.932, "He_GW and W_sv_GW at 900 eV": 7.026}, "error_in_%": {"He and W at 400 eV": -3.0, "He and W_sv at 400 eV": -0.3, "He_GW and W_sv_GW at 900 eV": 1.0}}, {"distance_Å": 1.3, "all_electrons_eV": 4.125, "VASP_eV": {"He and W at 400 eV": 4.054, "He and W_sv at 400 eV": 4.236, "He_GW and W_sv_GW at 900 eV": 4.179}, "error_in_%": {"He and W at 400 eV": -1.7, "He and W_sv at 400 eV": 2.7, "He_GW and W_sv_GW at 900 eV": 1.3}}, {"distance_Å": 1.4, "all_electrons_eV": 2.439, "VASP_eV": {"He and W at 400 eV": 2.453, "He and W_sv at 400 eV": 2.571, "He_GW and W_sv_GW at 900 eV": 2.477}}, {"distance_Å": 1.5, "all_electrons_eV": 1.467, "VASP_eV": {"He and W at 400 eV": 1.503, "He and W_sv at 400 eV": 1.563, "He_GW and W_sv_GW at 900 eV": 1.489}}, {"distance_Å": 1.6, "all_electrons_eV": 0.928, "VASP_eV": {"He and W at 400 eV": 0.947, "He and W_sv at 400 eV": 0.99, "He_GW and W_sv_GW at 900 eV": 0.94}}, {"distance_Å": 1.8, "all_electrons_eV": 0.501, "VASP_eV": {"He and W at 400 eV": 0.49, "He and W_sv at 400 eV": 0.533, "He_GW and W_sv_GW at 900 eV": 0.506}}]}, "run_times": ["a free atom's levels in PySCF, in r²SCAN and then Hartree–Fock, to choose its frozen core, 2 runs (1 atoms): 2 to 18 s each on 16 vCPUs (AMD EPYC).", "all-electron runs of a free atom in PySCF: a search of its configurations in r²SCAN, and then LDA, PBE0, ωB97M-V, Hartree–Fock, MP2 and CCSD(T), 2 runs (1 atoms): 6 to 309 s each on 16 vCPUs (AMD EPYC).", "all-electron runs of the pair at each distance in PySCF: a search of its configurations in r²SCAN, and then LDA, PBE0, ωB97M-V, Hartree–Fock, MP2 and CCSD(T) (2 atoms): 3,085 s on 32 vCPUs (AMD EPYC).", "a search of the pair's configurations, in all-electron Hartree–Fock in PySCF (2 atoms): 979 s on 16 vCPUs (Intel Xeon).", "all-electron runs of a free atom in PySCF, from each high-spin filling of its s and d orbitals: r²SCAN, LDA, PBE0, ωB97M-V, Hartree–Fock, MP2 and CCSD(T) (1 atoms): 292 s on 16 vCPUs (Intel Xeon).", "all-electron r²SCAN single points without spin in PySCF, of the pair and its atoms (2 atoms): 64 s on 16 vCPUs (AMD EPYC)."]}